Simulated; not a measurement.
{"property": "adsorption energy", "adsorbate": "HNEtMe", "adsorbate_name": "ethylmethylamine", "adsorbate_formula": "C3H9N", "surface": "bare TiN(100)", "series": ["Adsorption of the secondary amines on bare TiN(100), changing the alkyl groups", "Adsorption of HNEtMe on the metals, nitrides and oxides that meet in selective deposition, changing the surface"], "definition": "The energy of the slab with one adsorbate, less those of the relaxed clean slab and the free adsorbate, so that a negative one means binding. It has no zero-point, thermal or spin–orbit term.", "method": "Plane-wave PAW DFT, with a dipole correction and Gaussian smearing of 0.2 eV, extrapolated to none. r²SCAN+rVV10 relaxed the slabs at a cutoff of 570 eV with a shifted 2×2 mesh, and their energies are single points with a Γ-centred 3×3 mesh. rev-vdW-DF2 and vdW-DF2 each relaxed the lowest structure and its references again, with no search of its own (so a looser form may be lower in it) and with the slab scaled to its own lattice, at 510 eV (570 for vdW-DF2). The free adsorbate is in a box, at Γ with 0.01 eV of smearing, relaxed from a conformer that the learned potential OrbMol chose. The DFT code's cutoffs are the middle of a smooth edge, and its single points have its search for lower electronic states. The slab's runs have no spin.", "slab": "The slab was cut from the bulk crystal, with 4 atomic layers. The lowest 2 are held at the bulk's places. Its cell has 52 Ti and 52 N, and one adsorbate on one side, which is 0.86 per nm².", "search": "The learned potential PET-MAD with D3 and another learned potential proposed poses from 240 starts and 48 further moves. DFT took a few steps in 10 trials, and went on to relax 5. The search was for the whole molecule, and didn't look for its reactions, whose products may lie much lower. Starts were put in contact, so a barrier may lie between the gas and a structure here.", "known_errors": "Against 5 measured energies of small molecules on RuO₂, IrO₂ and TiN, r²SCAN+rVV10 failed our check. It missed them by 0.47 eV on average (41% of their mean), mostly binding too strongly. The other methods' errors in the energies were 31% in rev-vdW-DF2, 17% in vdW-DF2 and 36% in RPBE. Against the RPA on its own structures, on Cu, Ru, Mo and TiN, r²SCAN+rVV10 bound molecules more strongly by 0.42 eV on average (44%, in 38 cases), and atoms and radicals by 0.45 eV (12%, in 17). rev-vdW-DF2 did so by 21% and 13%. In 70 random cases, two searches that were at least as thorough as this one differed by over 0.05 eV in five (by up to 1.2 eV, or about 50%), and in a sixth only one of them found a minimum with the molecule whole. So a lower structure is missed in a few per cent or more. In 25 cases, 1.3 to 2 times the area moved the energy by 0.02 eV on average (1%), and 0.19 at most. On ten metallic faces two more held layers moved CO's and O's energies by 0.06 eV on average (2%), and by 0.13 at most. ", "adsorption_energy_eV": {"r²SCAN+rVV10": -1.17, "rev-vdW-DF2": -1.04, "vdW-DF2": -0.93}, "agreement": "The 3 functionals agree on the sign. They span 0.24 eV, or 21% of r²SCAN+rVV10's value.", "log10_of_the_desorption_rate_per_s": {"about": "Only an estimate, which takes the binding energy for the barrier. Its prefactor of 1e16 per second is assumed, and could be off by two or three powers of ten. Each 0.1 eV of error in the energy is about another, and r²SCAN+rVV10 mostly binds too strongly, so the true rate is probably higher, and may lie outside the range. A reaction may come first.", "150 °C": {"r²SCAN+rVV10": 2, "range_over_the_functionals": [2, 5]}, "300 °C": {"r²SCAN+rVV10": 6, "range_over_the_functionals": [6, 8]}}, "in_r²SCAN+rVV10": {"geometry": {"about": "A bond here is a distance within 0.4 Å of the sum of two covalent radii, or 0.3 Å with H.", "binding": "Its N is bonded to 1 Ti of the surface.", "bonds_to_the_surface": {"adsorbate N (which had bonds to 2 C and 1 H) to surface Ti (which had 5 N among its neighbours)": {"ang": [2.36], "bond_index_ICOBI": [0.28]}}, "height_of_its_lowest_N_over_the_outermost_N_and_Ti_ang": 2.38, "its_most_changed_bonds_free_and_adsorbed_ang": {"C–N": [[1.455, 1.478], [1.452, 1.468]], "C–H": [[1.106, 1.092], [1.103, 1.098], [1.095, 1.099], [1.093, 1.096]]}, "angles_free_and_adsorbed_deg": {"at its bonded N": [[108.9, 109.5, 112.6], [107.0, 108.4, 111.9]]}, "largest_move_in_the_slab_but_for_H_ang": {"Ti": 0.1}, "shortest_distance_to_its_periodic_images_ang": 6.62}, "parts_of_the_energy_eV": {"straining_the_slab": 0.09, "straining_the_adsorbate": 0.09, "joining_the_two_in_those_shapes": -1.35}, "rVV10's_term_within_the_whole_eV": -0.41, "bader_charges_e": {"net_on_the_adsorbate's_atoms": -0.01, "at_its_closest_bonds_before_and_after": {"adsorbate N (which had bonds to 2 C and 1 H)": [-1.03, -1.08], "surface Ti (which had 5 N among its neighbours)": [1.84, 1.89]}}, "dipole_of_the_free_adsorbate_debye": 0.9, "work_function_clean_and_covered_eV": [2.78, 2.19], "d_band_centre_of_the_clean_site_from_the_fermi_level_eV": {"Ti": 0.83}, "other_relaxed_structures": [{"binding": "Its N is bonded to 1 Ti of the surface.", "closest_bonds": ["adsorbate N (which had bonds to 2 C and 1 H) to surface Ti (which had 5 N among its neighbours), 2.35 Å"], "energy_from_the_same_zero_eV": -1.13}, {"binding": "Its H is near enough to the surface's Ti for a long or partial bond.", "closest_bonds": ["adsorbate H (which had bonds to 1 C) to surface Ti (which had 5 N among its neighbours), 2.40 Å"], "energy_from_the_same_zero_eV": -0.59}], "structure": {"about": "In Å, from the slab's nearest atom, with z along the outward normal.", "cell_ang": [[10.77, 0.0, 0.0], [0.0, 10.77, 0.0], [0.0, 0.0, 27.0]], "adsorbate": ["C -1.37 -1.78 3.18", "C -1.22 -0.28 3.07", "N 0.01 0.12 2.35", "C 1.22 -0.38 3.02", "H -2.40 -2.06 3.39", "H -0.74 -2.20 3.97", "H -1.06 -2.28 2.26", "H -2.06 0.13 2.51", "H -1.23 0.17 4.08", "H 0.04 1.14 2.36", "H 1.31 -1.45 2.85", "H 2.09 0.12 2.59", "H 1.19 -0.20 4.10"], "nearest_atoms_of_the_slab": ["Ti 0.00 0.00 0.00", "Ti -1.66 -2.47 -0.10", "N -0.42 2.10 0.06", "N -2.08 -0.40 0.04", "N 2.08 0.44 0.04", "N 0.42 -2.06 0.05", "Ti -2.49 1.68 -0.11", "N -1.24 -4.54 0.06", "Ti 2.49 -1.64 -0.10", "Ti 1.66 2.51 -0.11", "Ti 4.15 0.85 -0.11", "Ti -4.15 -0.81 -0.11", "N -3.73 -2.88 0.05", "Ti 0.83 -4.13 -0.11", "N -4.56 1.26 0.06", "N 4.56 -1.22 0.06"]}}, "as_the_other_functionals_relaxed_it": {"rev-vdW-DF2": {"lattice_longer_by_percent": 0.1, "bond_from_its_N_to_Ti_ang": 2.37}, "vdW-DF2": {"lattice_longer_by_percent": 2.5, "bond_from_its_N_to_Ti_ang": 2.45}}, "orbital_levels_from_the_vacuum_eV": {"about": "An empty level within 1.2 eV of the vacuum is left out.", "r²SCAN+rVV10": {"free_adsorbate": {"highest_filled": -5.27}}}, "runs_below": "They are those on the slab with its adsorbate, and any that ran out of memory. The references' had like inputs, and are left out with their warnings. The first steps were stopped after six on purpose, which the DFT code can call a failure.", "run_times": ["relaxations with a learned potential, and not DFT (117 atoms): 35 s on one shared H100.", "search for poses with the learned potential PET-MAD-S 1.6.0 and D3 (117 atoms): 1,036 s on 16 vCPUs (Intel Xeon).", "r²SCAN+rVV10 first steps from several poses in the DFT code, 3 runs (117 atoms): 438 to 915 s each on 8 vCPUs (AMD EPYC).", "r²SCAN+rVV10 relaxation, 3 runs (117 atoms): 487 to 782 s each on 8 vCPUs (AMD EPYC).", "r²SCAN+rVV10 single point, 4 runs (117 atoms): 230 to 1,142 s each on 16 vCPUs (AMD EPYC, Intel Xeon).", "run in the DFT code that needed more memory: 362 s on 8 vCPUs (AMD EPYC).", "rev-vdW-DF2 relaxation (117 atoms): 409 s on 8 vCPUs (AMD EPYC).", "rev-vdW-DF2 single point (117 atoms): 63 s on 16 vCPUs (AMD EPYC).", "vdW-DF2 relaxation (117 atoms): 654 s on 8 vCPUs (AMD EPYC).", "vdW-DF2 single point (117 atoms): 97 s on 16 vCPUs (AMD EPYC)."]}